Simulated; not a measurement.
{"title": "Diffusion of La through TiAl₃, by Al vacancies", "series": ["Guests in TiAl₃, on the Al site", "La in intermetallic compounds, on a host atom's site"], "method": "Plane-wave PAW DFT in our DFT code, in a neutral periodic cell of the ideal crystal, of fixed size, at 0 K, with no zero-point energy or spin–orbit coupling. The learned potential PET-MAD-S 1.6 proposed starting structures, and gives none of the values. r²SCAN relaxed them with quicker settings: a 2×2×2 k-mesh, a smearing of 0.2 eV, coarser grids, larger cores for a host's late metals, and plane waves that fade out around 390 eV. r²SCAN's energies are single points at those structures, on a 6×6×5 mesh (interpolated from a coarser one) with that cutoff at 390 eV and a search for lower electronic and magnetic states, and are extrapolated from a smearing of 0.1 eV to none. PBEsol, RPBE and optB86b-vdW gave single points on the coarse mesh, with spin only where r²SCAN has moments and with those structures stretched to each one's own lattice, and take r²SCAN's correction for the mesh.", "search": "The potential found 14 forms and tried 54 paths between them. r²SCAN then made 15 relaxations, screened the saddles that could matter by single points, and made 7 climbing-image elastic bands, from bent starts. No saddle's vibrations were calculated. The search allows one vacancy, within 5.2 Å of the guest, and at most one host atom on a wrong site, so it leaves out clusters of vacancies. This is diffusion through the perfect lattice, while in a real film grain boundaries are often much faster.", "definitions": "The migration barrier is the highest saddle of the lowest path found on which the guest can travel without end, over the defect's lowest form. The pair has to travel as a whole, so the vacancy must also get round the guest, or leave it and come back. A binding energy is positive where the two attract. The activation energies are the highest saddle over the lone guest on its site, with and without the cost of making the vacancy, and hold at low temperature while few guests are paired. But where a vacancy costs less than the binding energy, most guests on these sites are paired in equilibrium, so the one with equilibrium vacancies counts from the pair, and equals the migration barrier. Clusters aren't allowed for. A guest that prefers another sort of site has to pay that difference too. A removed host atom goes to a reservoir at either of two limits. Each is where the host meets that pure element (hexagonal close-packed Ti; face-centred cubic Al) or, if that comes first, where the other element's vacancies cost nothing. Each method has its own limits, which are named as in r²SCAN. These are outer bounds, which ignore antisites, the host's other compounds and any that the guest would form. A relaxation volume is by how much the defect would swell the crystal at a fixed shape (which the bulk modulus also assumes), and directions are on the conventional cell's three axes.", "known_errors": "Against measurements, the main method's activation energies with equilibrium vacancies, taken at a pure element's chemical potential or midway between the two and not at these records' narrower limits, were 51% off on average (2.25 eV, and at worst 101% too high, for Mo in MoSi₂) for 10 cases in TiC, ZrC, NbC, NiAl, MoSi₂, TiSi₂, CoSi₂ and TiN, and 9 were too high. That misses our mark for the values. The other functionals erred alike. The cell's size and the search's limits explain a part. The rest, which wasn't tested, is probably that real samples are off stoichiometry, and diffuse by clusters of defects or along boundaries. So diffusion in a real film may be many decades faster. The barrier wasn't checked apart from the other terms. In tests, a final mesh 1.6 times as dense moved 9 barriers by 0.01 eV on average (0.4% of their size, and 0.03 eV at most), and 21 vacancies' formation energies by 0.03 eV on average (1.4% of their size, and 0.13 eV at most). Cells of twice the size moved 14 barriers by 0.09 eV on average (3.0% of their size, and 0.39 eV at most), and 12 vacancies' formation energies by 0.07 eV on average (2.3% of their size, and 0.29 eV at most). VASP in our DFT code's place moved 7 barriers by 0.01 eV on average (0.3% of their size, and 0.02 eV at most), and 4 vacancies' formation energies by 0.01 eV on average (0.3% of their size, and 0.02 eV at most). The search can miss a lower path or form. Of 53 routes that a test searched again, twice as hard and with other potentials, 4 ended with a saddle or a resting form over 0.1 eV lower, and 2 with one that much higher, by up to 23% of the barrier. Binding energies are less sure in proportion. The denser mesh moved 7 of them by 0.03 eV on average (9% of their size, and 0.06 eV at most), and the larger cells moved 10 by 0.04 eV (10%, and 0.14 eV at most).", "host": {"name": "TiAl₃", "structure": "TiAl₃ type", "space_group": "I4/mmm (139)", "r²SCAN lattice constants, Å": [3.825, 3.825, 8.56], "r²SCAN bulk modulus, GPa": 115, "supercell": "108 sites, at least 11.48 Å from their images", "formation energy, eV per atom": {"r²SCAN": -0.44, "PBEsol": -0.4, "RPBE": -0.39, "optB86b-vdW": -0.4}, "r²SCAN mean Bader charges, e": {"Ti": 0.9, "Al": -0.3}, "r²SCAN chemical potentials, in eV from the pure elements'": {"Ti-rich": {"Ti": 0.0, "Al": -0.58}, "Al-rich": {"Ti": -1.74, "Al": 0.0}}}, "values": {"migration barrier, eV": {"r²SCAN": 2.18, "PBEsol": 1.94, "RPBE": 1.94, "optB86b-vdW": 1.92}, "vacancy's formation energy, eV": {"against pure Al": {"r²SCAN": 2.55, "PBEsol": 2.56, "RPBE": 2.28, "optB86b-vdW": 2.44}, "Ti-rich": {"r²SCAN": 1.97, "PBEsol": 2.02, "RPBE": 1.76, "optB86b-vdW": 1.9}, "Al-rich": {"r²SCAN": 2.55, "PBEsol": 2.56, "RPBE": 2.28, "optB86b-vdW": 2.44}}, "activation energy with equilibrium vacancies, eV": {"Ti-rich": {"r²SCAN": 2.76, "PBEsol": 2.7, "RPBE": 2.51, "optB86b-vdW": 2.56}, "Al-rich": {"r²SCAN": 3.34, "PBEsol": 3.24, "RPBE": 3.03, "optB86b-vdW": 3.1}}, "binding energy of the lowest pair, eV": {"r²SCAN": 1.39, "PBEsol": 1.25, "RPBE": 1.19, "optB86b-vdW": 1.26}, "activation energy at a fixed concentration of vacancies, eV": {"r²SCAN": 0.79, "PBEsol": 0.68, "RPBE": 0.75, "optB86b-vdW": 0.66}, "the path's highest hop that moves the guest": {"in which": "an atom of Al moves 2.63 Å and the guest moves 1.61 Å", "its top over the lowest pair, eV": {"r²SCAN": 2.18, "PBEsol": 1.99, "RPBE": 1.94, "optB86b-vdW": 1.93}}, "directions": "That barrier is for travel within the (0 0 1) plane or any equivalent. A vacancy that goes further than 5.2 Å from the guest wasn't tried, and might open more directions at that barrier.", "migration barrier in all three dimensions (an upper bound), eV": {"r²SCAN": 2.76, "PBEsol": 2.65, "RPBE": 2.49, "optB86b-vdW": 2.5}, "agreement": "r²SCAN, PBEsol, RPBE and optB86b-vdW put the migration barrier from 1.92 to 2.18 eV, a spread of 12% of r²SCAN's value."}, "rates": {"about": "Each is log₁₀ of a rate in s⁻¹, as ν exp(−E/kT) with that functional's energy. ν is 3.7 THz, the frequency in a sine-shaped well of the limiting hop's r²SCAN height, length and mass. That leaves out the entropy and the number of equivalent hops, which can add two or more decades, and an error of 0.1 eV is 0.75 decades at 400 °C.", "one pair's passages over the highest saddle": {"100 °C": {"r²SCAN": -16.8, "PBEsol": -13.6, "RPBE": -13.6, "optB86b-vdW": -13.3}, "400 °C": {"r²SCAN": -3.7, "PBEsol": -1.9, "RPBE": -2.0, "optB86b-vdW": -1.8}, "800 °C": {"r²SCAN": 2.3, "PBEsol": 3.5, "RPBE": 3.5, "optB86b-vdW": 3.6}}}, "the lowest form, in r²SCAN": {"form": "The guest lies off the sites, 1.32 Å from the nearest. Empty sites: Al (1.3 Å from the guest), Al (1.4 Å from the guest).", "guest's nearest atoms' distances, Å": {"Ti": [2.7, 2.71], "Al": [2.93, 2.93, 3.08, 3.08, 3.1, 3.1]}, "guest's moment, μB": 0.29, "relaxation volume, Å³": 12.1, "atoms around the guest (x y z from it, Å)": "Ti -1.04 0.99 -2.29; Ti 0.99 -1.04 2.29; Al 0.94 -1.00 -2.59; Al -0.99 0.94 2.59; Al -1.00 2.91 -0.03; Al 2.91 -1.00 0.04; Al 0.95 -2.95 0.03; Al -2.95 0.94 -0.03"}, "the highest saddle, in r²SCAN": {"on a hop in which": "an atom of Al moves 2.63 Å and the guest moves 1.61 Å", "guest's nearest atoms' distances, Å": {"Ti": [2.72, 2.72, 3.01, 3.4], "Al": [2.85, 2.85, 3.04, 3.06, 3.06, 3.11, 3.23, 3.23, 3.45]}, "guest's moment, μB": 0.0, "relaxation volume, Å³": 17.2, "atoms around the guest (x y z from it, Å)": "Ti -2.05 -0.34 1.76; Ti 2.05 -0.34 1.76; Al -2.18 1.77 -0.50; Al 2.18 1.77 -0.50; Ti 0.00 1.61 -2.54; Al 0.00 -2.21 2.08; Al -1.97 -2.29 -0.44; Al 1.98 -2.29 -0.44; Al 0.00 1.00 2.95; Al -1.94 -0.32 -2.56; Al 1.94 -0.32 -2.56; Ti 0.00 -2.25 -2.55; Al 0.00 3.43 -0.41"}, "path": {"about": "Energies here are r²SCAN's with the quicker settings, over form A, which is the lowest with the final ones. These hops can be repeated without end, and each round advances the guest by 2.71 Å along [1 -1 0] on average.", "forms": {"A": {"energy, eV": 0.0, "form": "The guest lies off the sites, 1.32 Å from the nearest. Empty sites: Al (1.3 Å from the guest), Al (1.4 Å from the guest)."}, "B": {"energy, eV": 0.55, "form": "The guest lies off the sites, 1.12 Å from the nearest. Empty sites: Al (1.1 Å from the guest), Al (1.8 Å from the guest)."}, "C": {"energy, eV": 1.92, "form": "The guest is on a site of Al, 0.2 Å from its centre. Empty site: Al (4.1 Å from the guest)."}, "D": {"energy, eV": 1.13, "form": "The guest is on a site of Al, 0.02 Å from its centre. Empty site: Al (5.0 Å from the guest)."}}, "hops": [{"from": "B", "to": "C", "in which": "an atom of Al moves 2.63 Å and the guest moves 1.61 Å", "top, eV": 2.11}, {"from": "C", "to": "B", "in which": "an atom of Al moves 2.63 Å and the guest moves 1.61 Å", "top, eV": 2.11}, {"from": "B", "to": "D", "in which": "an atom of Al moves 2.68 Å and the guest moves 1.11 Å", "top, eV": 1.76}, {"from": "D", "to": "B", "in which": "an atom of Al moves 2.68 Å and the guest moves 1.11 Å", "top, eV": 1.76}]}, "run_times": ["r²SCAN relaxation of the perfect supercell, in our DFT code (108 atoms): 36 s on 16 vCPUs (AMD EPYC).", "r²SCAN single points at the full cutoff, on the fine mesh with a search for lower electronic states, and on the coarse mesh, in our DFT code, 7 runs (107 to 108 atoms): 503 to 1,866 s each on 16 vCPUs (AMD EPYC, Intel Xeon, Intel Xeon 6975P-C).", "single points in PBEsol, RPBE, optB86b-vdW, in our DFT code, 4 runs (107 to 108 atoms): 55 to 5,636 s each on 8 vCPUs (AMD EPYC, Intel Xeon).", "relaxations of a reference crystal or molecule in each functional, in our DFT code, 8 runs (1 to 4 atoms): 5 to 43 s each on 8 vCPUs (AMD EPYC, Intel Xeon).", "a search for forms and paths with the learned potential PET-MAD-S 1.6, which only proposes structures (107 atoms): 584 s on 8 vCPUs (Intel Xeon).", "a stretch of the search for the lowest path, which is many r²SCAN relaxations and elastic bands, in our DFT code (107 atoms): 1,949 s on 16 vCPUs (Intel Xeon).", "a search for single sites' forms with the learned potential PET-MAD-S 1.6, which only proposes structures, 2 runs (107 to 108 atoms): 107 to 367 s each on 4 vCPUs (Intel Xeon).", "r²SCAN relaxations of one site, in our DFT code, 2 runs (107 to 108 atoms): 139 to 231 s each on 8 vCPUs (AMD EPYC, Intel Xeon)."]}